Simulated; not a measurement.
{"formula": "In2Ti3Se6", "space_group": "P-1", "property": "altermagnetism and spin splitting", "method": {"name": "r²SCAN", "program": "dft", "known_error": "Its classing of a given order agreed with a second analysis for all 137 antiferromagnets in our tests, so it is as sure as the calculated order and structure."}, "notes": ["In the calculated order, spins are parallel out to 3.66 Å, and opposed in all of the Ti2–Ti2 pairs at 3.72 Å and in all of the Ti1–Ti2 pairs at 3.86 Å. An element's sites are numbered as they come in the structure. The real crystal's pattern can be another.", "The remaining notes are on the crystal's structure and ground state.", "Without a U, r²SCAN can turn an insulating sulfide or selenide with moments into a metal, as r²SCAN did GaV₄S₈ in our tests, though most such metals had no gap in HSE06 either.", "r²SCAN can give a metal moments that are too large, or that the real one lacks, and can choose the wrong order."], "caution": "The crystal's structure or ground state is in some doubt; see the notes after the results.", "structure": {"cell": {"a": 6.36, "b": 6.362, "c": 7.927, "alpha": 73.87, "beta": 82.18, "gamma": 60.26}, "sites": [["In", "2i", 0.3184, 0.834, 0.4914], ["Ti", "1a", 0, 0, 0], ["Ti", "2i", 0.3621, 0.3017, 0.9999], ["Se", "2i", 0.0019, 0.2694, 0.1881], ["Se", "2i", 0.3252, 0.0787, 0.7909], ["Se", "2i", 0.3356, 0.5933, 0.1962]], "relaxed_in": "r²SCAN", "starting_structure": "a calculated one from the Alexandria database"}, "values": {"is_altermagnet": false, "largest_spin_moment_within_a_sphere_μB": 0.55}, "ground_state": {"method": "r²SCAN", "program": "dft", "energy_above_hull_meV_per_atom": 53, "magnetic_order": "antiferromagnetic", "kind_of_order_is_decided_in_this_method": false}, "notes_on_the_results": {"notes": ["It isn't an altermagnet, since a translation takes one spin's atoms to the other's, which makes the two spins' bands the same at every k-point. None of the orders that were searched is one.", "The remaining notes are on the crystal's structure and ground state.", "The crystal's relaxation began in space group C2/m with 11 atoms in the primitive cell, and didn't keep that symmetry.", "The magnetic order is undecided, since the lowest states are too close to rank with confidence.", "Against the structure on which the magnetic orders were first compared, the lowest one's relaxation shifts atoms by up to 0.12 Å."]}}